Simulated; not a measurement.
{"formula": "Sc3Cu9Ga2", "space_group": "Immm", "property": "optical response and colour of a metal", "method": {"name": "r²SCAN", "program": "dft", "known_error": "In our tests on 21 metals, its reflectance near 633 nm missed the measured one by 4 percentage points in the median, but by 19 to 28 in copper, TiN and AuAl₂, and in an earlier test by 38 in VN."}, "notes": ["The spectrum is that of independent particles, without local fields or spin–orbit coupling. The free electrons' damping isn't calculated, but taken as 0.1 eV. The transitions between bands are smeared by 0.1 eV, and their lifetimes, which would smooth peaks and dips, are left out.", "A reflectance is a flat surface's at normal incidence, and the colour is that of its mirror reflection in daylight. They and ε are means over polarisations. The film is free-standing and has that mean ε, and the sunlight is AM1.5G. The sphere is far smaller than the wavelength, and a value for a range is a mean over photon energy.", "r²SCAN puts the filled d bands of Cu too high, so any transitions from them begin too low, in a true metal by some tenths of an eV.", "The lowest plasmon is taken as the first energy at which ε₁ rises through zero with an ε₂ under 2, or under 5 if that zero is sharp. The strongest peak of energy loss can lie far higher. Over 8 eV ε₁ often grazes zero, so the plasmon can be many eV wide, and another zero could have counted. Its energy hasn't been tested against measurement."], "structure": {"cell": {"a": 4.08, "b": 8.323, "c": 11.988}, "sites": [["Sc", "2a", 0, 0, 0], ["Sc", "4i", 0, 0, 0.2919], ["Cu", "2d", 0.5, 0, 0.5], ["Cu", "8l", 0, 0.285, 0.1319], ["Cu", "8l", 0, 0.3568, 0.3316], ["Ga", "4h", 0, 0.191, 0.5]], "relaxed_in": "r²SCAN", "starting_structure": "a calculated one from the Alexandria database"}, "values": {"unscreened_plasma_energy_of_free_electrons_eV": 4.33, "least_unscreened_plasma_energy_over_polarisations_eV": 3.81, "polarisation_of_plasmon_and_onset": "along a", "lowest_plasmon_eV": 13.31, "interband_onset_eV": null, "reflectance_percent": {"450 nm": 46, "550 nm": 59, "633 nm": 68, "650 nm": 69}, "permittivity_at_633_nm": {"ε1": -11, "ε2": 13}, "interband_ε2": {"0.5 eV": 127, "0.75 eV": 64, "1 eV": 39, "1.25 eV": 29, "1.5 eV": 24, "2 eV": 12, "3 eV": 9.6, "5 eV": 8.4}, "plasmonic_quality_−ε1/ε2_at_633_nm": 0.86, "colour_CIELAB": {"L*": 82, "a*": 3, "b*": 12, "C*": 13}, "sunlight_absorbed_by_an_opaque_piece_percent": 33, "daylight_through_a_10_nm_film_percent": 35, "width_of_hyperbolic_range_eV": 0.0, "absorption_of_a_small_sphere_in_water_um2_per_um3": {"400 to 700 nm": 23, "700 to 1350 nm": 4.0}, "mean_interband_ε2_from_800_to_2500_nm": 50}, "ground_state": {"method": "r²SCAN", "program": "dft", "energy_above_hull_meV_per_atom": 80, "magnetic_order": "none"}, "notes_on_the_results": {"notes": ["The free electrons' plasma energy is 4.33 eV (5.0 along a, 3.8 along b and 4.1 along c). The plasmon is given for light polarised along a, where the crystal conducts best. That polarisation's ε₁ first rises through zero at 2.89 eV, but with an ε₂ of 9.3 that is too damped to count as a plasmon. The lowest zero that is sharp, or has little loss, is the plasmon at 13.31 eV.", "For light polarised along a, the ε₂ of the transitions between bands is already over 1 at 0.3 eV, the lowest energy that is looked at, so no onset is given. A clear window, in which it stays under 1 just above the plasmon, is looked for only where the plasmon lies under 5 eV.", "At 633 nm, depending on the polarisation, it reflects 70% along a, 69% along b and 67% along c, a contrast of 3 points.", "The absorption of a small sphere of it in water has no strong, clear peak between 0.5 and 5 eV, but rises to 63 μm² per μm³ by 5 eV. The sphere's plasmon needs ε₁ near −3.5 and a small ε₂.", "From 2.89 eV to 3.56 eV, ε₁ is negative for one polarisation and positive for another. But to count as hyperbolic it has to be larger in size than ε₂ in both, and no such range is 0.05 eV wide. Within that stretch it comes nearest at 3.36 eV, where ε is 2.5 + 12i along a, −2.9 + 8.7i along b and −2.0 + 10i along c."]}, "run_times": {"this_property": ["r²SCAN single point with independent-particle optics (14 atoms, 288 k-points, 72-point k-mesh for the optics, 196 bands, k·p interpolation between the k-points): 3.8 min on 4 vCPUs (Intel Xeon)."]}}